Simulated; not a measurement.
{"formula": "EuLuCuTe3", "space_group": "Cmcm", "property": "refractive index and optical absorption", "method": {"name": "r²SCAN+rVV10 by independent particles, moved to HSE06's gap, without excitons, local fields, phonons or spin–orbit coupling", "program": "dft", "known_error": "In our test on PbTe, whose gap spin–orbit coupling nearly closes, this method falsely made it a solar cell of 28% efficiency."}, "notes": ["Spin–orbit coupling, which is left out, may change the gap and this spectrum.", "The onsets share the error of HSE06's gap. In our tests on three rock-salt chalcogenides of divalent europium, HSE06's gap was 1 to 1.5 eV narrower than the measured one, and we have no test on its other compounds.", "Coordinates of k are in the reciprocal axes of the conventional cell.", "The remaining notes are on the crystal's structure and ground state.", "r²SCAN can make the volume of a compound of divalent Eu 5% too small.", "r²SCAN puts europium's filled 4f states too high, so the real gap may be much wider than r²SCAN's.", "The ground state's two gaps alone don't show whether spin–orbit coupling has inverted the bands.", "With spin–orbit coupling a gap in r²SCAN+rVV10 is usually too narrow, unless the bands are inverted, so it needn't be nearer the real one than the gap without.", "r²SCAN+rVV10 can choose the wrong magnetic order, or give one to a crystal that really has none."], "caution": "Some of these results are doubtful; see the notes after them.", "values": {"refractive_index_at_long_wavelengths": 2.95, "electronic_permittivity": 8.73, "refractive_index_at_589_nm": 3.11, "refractive_index_at_589_nm_by_polarisation": {"along a": 3.09, "along b": 3.1, "along c": 3.15}, "birefringence_at_long_wavelengths": 0.098, "birefringence_at_589_nm": 0.06, "abbe_number": null, "onset_of_direct_absorption_at_1_per_μm_eV": 1.24, "onset_above_band_gap_eV": 0.28, "onset_of_direct_absorption_at_10_per_μm_eV": 2.71, "direct_absorption_at_589_nm_per_μm": 3.9, "efficiency_of_an_ideal_solar_cell_0.5_μm_thick_by_direct_absorption_percent": 23.2}, "structure": {"cell": {"a": 4.257, "b": 14.195, "c": 11.074}, "sites": [["Eu", "4c", 0, 0.2434, 0.25], ["Lu", "4a", 0, 0, 0], ["Cu", "4c", 0, 0.5294, 0.25], ["Te", "4c", 0, 0.9192, 0.25], ["Te", "8f", 0, 0.3584, 0.5625]], "relaxed_in": "r²SCAN+rVV10", "starting_structure": "a calculated one from the Open Quantum Materials Database"}, "ground_state": {"method": "r²SCAN+rVV10", "program": "dft", "energy_above_hull_meV_per_atom": 0, "magnetic_order": "ferromagnetic", "kind_of_order_is_decided_in_this_method": false}, "notes_on_the_results": {"notes": ["Spin–orbit coupling takes much of r²SCAN+rVV10's gap, so this spectrum, which lacks it, may be far from the real one.", "Every transition is moved up by 0.98 eV, which makes the least direct gap 1.21 eV, as in HSE06. The band gap in HSE06 is 0.96 eV, and without phonons nothing is absorbed between the two.", "The transition across r²SCAN+rVV10's least direct gap, at a point near k = (0, 0.77, 0), is forbidden or nearly so: its Kane energy 2|p|²/m is under 0.01 eV. The first transition at that point whose mean Kane energy is 1 eV or more lies 1.57 eV higher.", "The polarisations' onsets lie close together: their spread, from where one reaches 1 per μm to where all do, is 0.06 eV.", "Up to 8 eV, the mean ε₂, smoothed by 0.1 eV, has peaks of 1.9 at 1.5 eV and 13 at 4.7 eV.", "Light of 589 nm lies above the direct gap, so the index there is the real part of a complex one, which we haven't tested and which can change fast with the wavelength. The mean index rises by 0.2343 from 656 to 486 nm, for an Abbe number of 9.0, which doesn't count, since the crystal absorbs at or near those wavelengths.", "Sunlight (AM1.5G) offers 50.2 mA/cm² above the band gap of 0.96 eV, of which a film 500 nm thick on a mirror, with no reflection at its front, absorbs 37.8 by direct transitions. With only the radiative loss of a perfect absorber with that gap, a film's efficiency would be 23.2%. That is as uncertain as the absorption near the edge.", "The shift exceeds the gap that it corrects, so the strength of the absorption near the edge is uncertain. Where that absorption is strong, the index is uncertain too, even at long wavelengths. In a magnet one shift for all transitions is crude, and those within an ion's own shell, which colour many such crystals, are missing. If p, d or f levels of Te form a band edge, spin–orbit coupling mixes them, which can brighten a weak or forbidden transition, though not one that parity forbids. r²SCAN+rVV10 misplaces the f levels of Eu, so the transitions from or to them are unreliable.", "The remaining notes are on the crystal's structure and ground state.", "The magnetic order is undecided, since the lowest states are too close to rank with confidence."]}, "run_times": {"this_property": ["HSE06 single point with band energies (12 atoms, 24 k-points, bands at 5 k-points, spin-polarised): 68 s on 16 vCPUs (Intel Xeon).", "PBEsol+U single point (12 atoms, 10 k-points, spin-polarised): 16 s on 4 vCPUs (Intel Xeon).", "HSE06 single point (12 atoms, 24 k-points, spin-polarised): 25 s on 16 vCPUs (AMD EPYC).", "r²SCAN+rVV10 single point with independent-particle optics (12 atoms, 160 k-points, 40-point k-mesh for the optics, 210 bands, k·p interpolation between the k-points, spin-polarised): 2.2 min on 16 vCPUs (Intel Xeon).", "r²SCAN+rVV10 single point with independent-particle optics (12 atoms, 160 k-points, 1 k-point for the optics, 50 empty bands, spin-polarised): 1.7 min on 16 vCPUs (Intel Xeon).", "Together these used 89 vCPU-minutes."]}}